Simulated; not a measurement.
{"formula": "ScHfRhPt", "space_group": "F-43m", "property": "orbital make-up of the electronic states", "method": {"name": "r²SCAN, with Löwdin's projections of the states", "program": "our DFT code", "known_error": "In our tests on 61 crystals, our DFT code and VASP agreed within 0.05 eV on a centre and 1 point on a share nine times in ten, but another choice of orbitals often changes a share by 10 to 60% of itself, and typically moves a centre by 0.1 eV, or by 0.3 for an early metal's d and 0.7 for a metal's p."}, "notes": ["Our DFT code projects the states on free atoms' orbitals, made orthogonal by Löwdin's method, and our own script averages over energy, so counts and shares are approximate.", "A shell's centre is the mean energy of the middle 80% of its filled states, over all its element's atoms, and its marks are the means around their 10% and 90% points. Its count includes its share of the bonds, so a formally empty shell has one too.", "Energies are from the Fermi level, and states are counted down to −12 eV, or −17 for Sc 3d and Hf 5d. A shell may have gaps between its marks, so its centre is a mean and needn't be a level. Weight in a distant band can pull a mark far out, and the centre too.", "Densities of states are of both spins, and are converged to about 5%, except beside narrow peaks and in dips. Those at the Fermi level are averaged over about 0.1 eV, so beside a steep edge they take in its tail.", "The rest of the states lies in shells that aren't named, such as most elements' outer s, or in no orbital, as between the atoms. Most metals' empty p shells aren't projected on, so their neighbours' counts and shares take in part of that weight.", "The d shell of Sc is wide enough to take in part of the neighbours' states, so its weight in the filled states and at the Fermi level can be too high.", "These states are calculated without spin–orbit coupling, which would split Hf 5d and Pt 5d."], "values": {"filled_shells": {"Sc 3d": {"electrons_per_atom": 1.8, "centre_eV": -3.08, "lower_mark_eV": -5.3, "upper_mark_eV": -0.4}, "Hf 5d": {"electrons_per_atom": 2.9, "centre_eV": -3.31, "lower_mark_eV": -5.4, "upper_mark_eV": -0.5}, "Rh 4d": {"electrons_per_atom": 8.4, "centre_eV": -2.98, "lower_mark_eV": -4.7, "upper_mark_eV": -1.5}, "Pt 5d": {"electrons_per_atom": 8.9, "centre_eV": -4.36, "lower_mark_eV": -5.2, "upper_mark_eV": -2.4}}, "states_at_the_fermi_level_per_eV_per_atom": 0.67, "mean_states_per_eV_per_atom_in_ranges_from_the_fermi_level": {"−1.5 to 0 eV": 0.44, "−0.3 to 0 eV": 0.64, "0 to 0.3 eV": 0.77, "0 to 1.5 eV": 1.07}, "shares_at_the_fermi_level_percent": {"Hf 5d": 28, "Sc 3d": 20, "Rh 4d": 19, "Pt 5d": 12, "the rest": 20}, "states_at_the_fermi_level_per_eV_per_atom_of_its_element": {"Sc 3d": 0.54, "Hf 5d": 0.76, "Rh 4d": 0.51, "Pt 5d": 0.33}}, "structure": {"cell": {"a": 6.538}, "sites": [["Sc", "4a", 0, 0, 0], ["Hf", "4b", 0.5, 0.5, 0.5], ["Rh", "4c", 0.25, 0.25, 0.25], ["Pt", "4d", 0.75, 0.75, 0.75]], "relaxed_in": "r²SCAN", "starting_structure": "a calculated one from the Alexandria database"}, "ground_state": {"method": "r²SCAN", "program": "our DFT code", "energy_above_hull_meV_per_atom": 89, "magnetic_order": "none"}, "notes_on_the_results": {"notes": ["Within 1.5 eV of the Fermi level the density of states, per eV and atom and averaged over about 0.1 eV, is highest (1.55) at the upper end of that range. Within 1.5 eV of the Fermi level it is lowest (0.21) at −1.20 eV."]}, "run_times": {"this_property": ["Our DFT code, r²SCAN single point with density of states (4 atoms, 10×10×10 k-mesh, 17×17×17 k-mesh for the density of states): 35 s on 4 vCPUs (Intel Xeon)."]}}